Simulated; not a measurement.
{"formula": "LaP3O9", "space_group": "Cc", "property": "relaxed structure and formation energy", "method": {"name": "r²SCAN", "program": "dft", "known_error": "On oxides and halides in our tests, it missed measured formation enthalpies by 0.07 eV per atom and volumes by 1% on average. Its competing phases and elements may have used any of our builds. Put on one zero, their energies agreed within 0.13 meV per atom in nine of ten, but about one magnetic run in fifty ended in another state."}, "notes": ["The hull is built from a list of measured and predicted phases of these elements, in the same method. Most of those were relaxed by a learned potential and then loosely by DFT, which in a few left the potential's cell as it was.", "A label such as P1 counts that element's sites, in the structure's order.", "The formation energy is relative to double hcp La, black P (measured enthalpies usually start from red P or else from white P, which lies higher) and O₂ molecules.", "The gap in r²SCAN is typically 20 to 30% too narrow, by our tests."], "values": {"formation_energy_eV_per_atom": -2.701, "energy_above_hull_meV_per_atom": 28, "cohesive_energy_eV_per_atom": 5.75, "band_gap_eV": 6.0, "gap_is_direct": true, "least_direct_gap_eV": 6.0, "density_g_per_cm3": 2.97, "volume_Å3_per_atom": 16.17, "magnetic_order": "none", "dimensions_of_bonding": 3, "is_polar": true, "nearest_neighbours_Å": {"P–O": 1.48, "La–O": 2.39}, "neighbours": {"La": "6 O (1 at 2.39, 3 at 2.40 and 2 at 2.43 Å) [LaO₆ octahedron, angles 79 to 107°]", "P1, P2 and P3": "4 O at 1.48 to 1.60 Å", "O1, O2, O3, O7, O8 and O9": "1 P at 1.48 to 1.49 Å and 1 La at 2.39 to 2.43 Å", "O4, O5 and O6": "2 P at 1.58 to 1.60 Å (131 to 144° apart)"}, "lowest_mixture_of_other_formulas": [{"formula": "LaP5O14", "space_group": "Pmna", "share_of_atoms": 0.769, "formation_energy_eV_per_atom": -2.545, "structure_is_from": "the Materials Project"}, {"formula": "LaPO4", "space_group": "P2_1/c", "share_of_atoms": 0.231, "formation_energy_eV_per_atom": -3.298, "structure_is_from": "the Materials Project"}], "energy_above_that_mixture_meV_per_atom": 18}, "measured": ["Measured on La(PO3)3 (amorphous): density 3.26 g/cm³ (melt-quenched glass).", "Measured on LaP3O9 (C2221): volume 13.90 Å³/atom (diffraction)."], "structure": {"cell": {"a": 14.829, "b": 6.913, "c": 10.387, "beta": 127.85}, "sites": [["La", "4a", 0, 0.2304, 0], ["P", "4a", 0.1585, 0.4086, 0.8389], ["P", "4a", 0.2568, 0.0953, 0.7739], ["P", "4a", 0.339, 0.3943, 0.6543], ["O", "4a", 0.0865, 0.3095, 0.8738], ["O", "4a", 0.1014, 0.4971, 0.6753], ["O", "4a", 0.1375, 0.0297, 0.645], ["O", "4a", 0.2302, 0.4242, 0.4688], ["O", "4a", 0.258, 0.2649, 0.8799], ["O", "4a", 0.3055, 0.1943, 0.6891], ["O", "4a", 0.3426, 0.0503, 0.3896], ["O", "4a", 0.3483, 0.4498, 0.2611], ["O", "4a", 0.4408, 0.3606, 0.6605]], "relaxed_in": "r²SCAN", "before_relaxation": {"source": "a guess, made by putting other elements into another crystal's structure, and relaxing or resizing it with learned potentials", "space_group": "Cc", "cell": {"a": 14.762, "b": 6.929, "c": 10.438, "beta": 127.83}, "sites": [["La", "4a", 0, 0.2321, 0], ["P", "4a", 0.1573, 0.4048, 0.8363], ["P", "4a", 0.2548, 0.0943, 0.7707], ["P", "4a", 0.3376, 0.3949, 0.6525], ["O", "4a", 0.083, 0.3073, 0.8682], ["O", "4a", 0.1017, 0.4933, 0.6741], ["O", "4a", 0.1347, 0.0267, 0.6465], ["O", "4a", 0.2301, 0.4302, 0.4672], ["O", "4a", 0.2571, 0.2603, 0.8789], ["O", "4a", 0.2983, 0.1965, 0.6809], ["O", "4a", 0.3425, 0.051, 0.3829], ["O", "4a", 0.349, 0.4519, 0.2619], ["O", "4a", 0.4395, 0.3547, 0.6592]]}}, "notes_on_the_results": {"notes": ["DFT reaches this structure both by itself and after a learned potential has taken the relaxation's first steps. No distortion of lower symmetry was looked for, except any that an order of spins or orbitals brings, so the crystal may be unstable against one.", "Through its 6 O, La shares corners with 6 P. Through its 4 O, each P shares corners with 2 La and 2 P (P–O–P 131 to 144°).", "The crystal lies 28 meV per atom above another structure of this formula, a measured one (COD 1530369) in space group C222_1. That structure has a formation energy of −2.729 eV per atom and 14.0 Å³ per atom, and is listed with 26 atoms in its primitive cell. On its own mesh of k-points, that structure's gap is 5.5 eV in r²SCAN.", "The relaxed crystal is itself among the listed phases, one built by analogy with a form of DyP₃O₉.", "No moments survive from a start with parallel spins.", "The band gap is direct, at a point near k = (0.42, 0, 0.22). The conduction bands are as low at Γ, to within 0.01 eV. Here k is in the reciprocal axes of the conventional cell."]}, "run_times": {"relaxation_and_ground_state": ["The learned potential PET-MAD, first guess at the structure, which DFT may not use (26 atoms): 18 s on 4 vCPUs (AMD EPYC).", "r²SCAN single point, 3 runs (26 atoms): from 12 s (24 k-points, spin-polarised) to 16 s (96 k-points) on 16 vCPUs (AMD EPYC), summing to 41 s.", "r²SCAN relaxation, 2 runs (26 atoms, 7 steps): 16 s (18 k-points) and 19 s (24 k-points) on 16 vCPUs (AMD EPYC).", "r²SCAN single point with band energies, 2 runs (26 atoms, 24 k-points): 12 s (bands at 17 k-points) and 27 s (bands at 73 k-points) on 16 vCPUs (AMD EPYC).", "Together these used 32 vCPU-minutes."]}}